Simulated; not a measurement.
{"formula": "CuZn2AlSe4", "space_group": "I-42m", "property": "lattice thermal conductivity", "of": {"temperature_K": 300}, "method": {"name": "the phonons' Boltzmann equation with three-phonon, four-phonon and isotope scattering, and wave-like tunnelling between branches, on forces from r²SCAN", "program": "The DFT code, phono3py 4.13 and FourPhonon 1.3, with our own scripts for the force constants", "known_error": "In our test of r²SCAN near 300 K on 44 crystals that are bonded in three dimensions, it lay typically 13% above single crystals' measured values and 50% above polycrystals', and one in ten was off by a factor of 2."}, "notes": ["The crystal is taken as perfectly ordered, and any mixing of its elements on one kind of site, as in a solid solution, would usually lower the conductivity, and greatly if their masses differ widely.", "The conductivity is a mean over directions, for the perfect lattice as it is at 0 K, whether or not that survives to this temperature.", "The force constants were fitted to the forces in 140 randomly displaced supercells, with Born charges found by perturbation theory with r²SCAN.", "The strongest bonds set the cubic forces' share, which says little of a loosely held atom.", "The carriers' medians are weighted by the heat that each mode carries, and that of the free path needn't be the product of the other two. These medians follow whichever modes still carry the heat, so more scattering can raise them.", "Branches are counted from the lowest at each wavevector.", "The phonons' mesh has 1,210 wavevectors, and a listed mode's share of the heat is that of all its equivalent wavevectors together. The modes nearest Γ also stand for the longer waves that the mesh misses, so their shares, and those of the lowest frequencies, depend on the mesh.", "Tunnelling between branches is in the conductivity, and is left out of the shares of the heat and of the medians.", "The grains' walls are taken to scatter every phonon.", "Wavevectors q are in the reciprocal axes of the conventional cell.", "The remaining notes are on the crystal's structure and ground state.", "r²SCAN puts Cu's and Ag's filled d levels too high, so such a compound's gap is typically 0.6 to 1.1 eV too narrow, and can close."], "values": {"conductivity_W_per_m_K": 8.4, "conductivity_by_axis_W_per_m_K": {"a": 8.2, "b": 8.2, "c": 8.6}, "isotopically_pure_conductivity_W_per_m_K": 8.5, "conductivity_in_100_nm_grains_W_per_m_K": 3.7, "frequency_below_which_heat_is_carried_in_100_nm_grains_cm-1": {"50%": 51, "90%": 110}, "percent_of_heat_by_the_lowest_three_branches_in_100_nm_grains": 72, "lattice_thermal_diffusivity_mm2_per_s": 4.8, "isochoric_heat_capacity_MJ_per_m3_K": 1.74, "heat_carriers": {"median_free_path_nm": 160, "median_speed_km_per_s": 2.3, "median_lifetime_ps": 59, "percent_of_heat_capacity_that_carries_half_the_heat": 0.62}, "frequency_below_which_heat_is_carried_cm-1": {"50%": 38, "90%": 77}, "percent_of_heat_by_frequency_cm-1": {"0 to 20": 18, "20 to 40": 39, "40 to 60": 27, "60 to 80": 7, "80 to 100": 3, "100 to 120": 2, "over 120": 3}, "percent_of_heat_by_branch": {"1": 37, "2": 28, "3": 21, "4": 1, "5": 3, "6": 2, "7 to 24": 7}, "modes_that_carry_the_most_heat": [{"branch": 3, "at": "q = (1/11, 0, 1/5)", "equivalent_wavevectors": 8, "frequency_cm-1": 38, "speed_km_per_s": 4.5, "lifetime_ps": 72, "percent_of_heat": 4.4}, {"branch": 2, "at": "q = (1/11, 0, 0)", "equivalent_wavevectors": 4, "frequency_cm-1": 15, "speed_km_per_s": 2.8, "lifetime_ps": 330, "percent_of_heat": 4.2}, {"branch": 1, "at": "q = (1/11, 0, 0)", "equivalent_wavevectors": 4, "frequency_cm-1": 14, "speed_km_per_s": 2.7, "lifetime_ps": 350, "percent_of_heat": 4.1}, {"branch": 3, "at": "q = (1/11, 0, 0)", "equivalent_wavevectors": 4, "frequency_cm-1": 23, "speed_km_per_s": 4.3, "lifetime_ps": 130, "percent_of_heat": 3.9}, {"branch": 1, "at": "q = (1/11, 0, 1/5)", "equivalent_wavevectors": 8, "frequency_cm-1": 16, "speed_km_per_s": 1.9, "lifetime_ps": 340, "percent_of_heat": 3.8}, {"branch": 3, "at": "q = (1/11, 1/11, 0)", "equivalent_wavevectors": 4, "frequency_cm-1": 35, "speed_km_per_s": 4.5, "lifetime_ps": 75, "percent_of_heat": 2.2}, {"branch": 1, "at": "q = (1/11, 1/11, 0)", "equivalent_wavevectors": 4, "frequency_cm-1": 15, "speed_km_per_s": 1.9, "lifetime_ps": 400, "percent_of_heat": 2.1}, {"branch": 3, "at": "q = (1/11, 1/11, 1/5)", "equivalent_wavevectors": 8, "frequency_cm-1": 48, "speed_km_per_s": 4.6, "lifetime_ps": 36, "percent_of_heat": 2.0}], "heat_capacity_weighted_anharmonic_linewidth_percent_of_frequency": 1.4, "cubic_forces_at_classical_thermal_displacements_percent_of_harmonic": 21, "four_phonon_percent_of_heat_carrying_phonons_scattering": 14, "tunnelling_percent_of_conductivity": 2}, "structure": {"cell": {"a": 5.633, "c": 11.182}, "sites": [["Cu", "2a", 0, 0, 0], ["Zn", "4d", 0, 0.5, 0.25], ["Al", "2b", 0, 0, 0.5], ["Se", "8i", 0.2485, 0.2485, 0.3781]], "relaxed_in": "r²SCAN", "starting_structure": "a calculated one, made by putting other elements into a structure from the Materials Project or the Crystallography Open Database and relaxing it with the learned potential PET-OMat"}, "ground_state": {"method": "r²SCAN", "program": "dft", "energy_above_hull_meV_per_atom": 0, "magnetic_order": "none"}, "notes_on_the_results": {"notes": ["The conductivity would be 18% higher without four-phonon scattering, and 1% lower in the relaxation-time approximation.", "Our own correction for the longest sound waves, which phono3py's mesh samples poorly, gives 14% of the conductivity.", "Tunnelling isn't calculated again for the mean values without four-phonon scattering, with one isotope of each element and in grains, but is held at 0.13 W/(m K).", "By the fitted force constants, the lowest optical mode at Γ is 68 cm⁻¹, moving the atoms mostly perpendicular to c, with 37% of its kinetic energy on Se, 35% on Cu and 27% on Zn; and the lowest mode of the waves that double the cell, at q = (1/2, 1/2, 0), is 53 cm⁻¹, with 47% of its kinetic energy on Se, 30% on Zn and 22% on Cu.", "A separate calculation of its harmonic spectrum, by frozen waves, found no imaginary mode at its own wavevectors."]}, "run_times": {"this_property": ["Drawing of randomly displaced supercells: 2 s on 4 vCPUs (AMD EPYC).", "r²SCAN single point, 54 runs: from 10 s (40 atoms, 9 k-points) to 24 s (40 atoms, 12 k-points) on 16 vCPUs (AMD EPYC), summing to 13 min.", "r²SCAN single point, 90 runs: from 16 s (24 atoms, 12 k-points) to 42 s (32 atoms, 12 k-points) on 4 vCPUs, summing to 44 min.", "r²SCAN DFPT permittivity and Born charges with their ground state (8 atoms, 147 k-points, further k-points of its own for the field's response): 32 s on 16 vCPUs (AMD EPYC).", "phono3py and FourPhonon, phonon Boltzmann transport with three-phonon scattering and randomly sampled four-phonon processes, after a fit of force constants to given forces (8 atoms, 1,210 three-phonon q-points): 3.6 min on 16 vCPUs (AMD EPYC).", "Together these used 7.6 vCPU-hours."]}}